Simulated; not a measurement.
{"formula": "MnGeBr4", "space_group": "C2/m", "property": "refractive index and optical absorption", "method": {"name": "r²SCAN+U+rVV10 by independent particles, moved to HSE06's gap, without excitons, local fields, phonons or spin–orbit coupling", "program": "dft", "known_error": "We have no test on magnets, and in our tests on 54 other crystals with direct gaps over 1.2 eV, it missed the refractive index measured below the gap by 3% on average."}, "notes": ["In a magnet one shift for all transitions is crude, and those within an ion's own shell, which colour many such crystals, are missing. Local fields would lower the index and the absorption most for light polarised perpendicular to its layers. In our tests on four layered semiconductors, that index less the one within the layers was 0.2 to 0.6 too high, so a large birefringence may be half the real one, and a small one many times too small or of the wrong sign.", "The onsets share the error of HSE06's gap. We have no test on such magnets, and in our tests on 44 magnetic insulators of 3d metals HSE06 missed the measured gap by 0.7 eV on average.", "The remaining notes are on the crystal's structure and ground state.", "In our tests on five chlorides and bromides, the gap in r²SCAN with a U was up to 1.5 eV too narrow.", "r²SCAN+U+rVV10 can choose the wrong magnetic order, or give one to a crystal that really has none."], "values": {"refractive_index_at_long_wavelengths": 2.2, "electronic_permittivity": 4.85, "refractive_index_at_589_nm": 2.31, "refractive_index_at_589_nm_by_polarisation": {"nearly perpendicular to the bc plane": 2.23, "along b": 2.33, "at 5° from c": 2.36}, "birefringence_at_long_wavelengths": 0.108, "birefringence_at_589_nm": 0.131, "abbe_number": 15, "onset_of_direct_absorption_at_1_per_μm_eV": 3.89, "onset_above_band_gap_eV": 0.43, "onset_of_direct_absorption_at_10_per_μm_eV": 4.09, "direct_absorption_at_589_nm_per_μm": 0, "efficiency_of_an_ideal_solar_cell_0.5_μm_thick_by_direct_absorption_percent": 0.1}, "structure": {"cell": {"a": 12.746, "b": 3.916, "c": 6.866, "beta": 100.37}, "sites": [["Mn", "2a", 0, 0, 0], ["Ge", "2d", 0, 0.5, 0.5], ["Br", "4i", 0.1256, 0, 0.3621], ["Br", "4i", 0.3783, 0, 0.117]], "relaxed_in": "r²SCAN+U+rVV10 (U = 1.7 eV on Mn)", "starting_structure": "a calculated one from the Alexandria database"}, "ground_state": {"method": "r²SCAN+U+rVV10", "program": "dft", "energy_above_hull_meV_per_atom": 10, "magnetic_order": "antiferromagnetic"}, "notes_on_the_results": {"notes": ["Every transition is moved up by 0.53 eV, which makes the least direct gap 3.54 eV, as in HSE06. The band gap in HSE06 is 3.45 eV, and without phonons nothing is absorbed between the two.", "The transition across r²SCAN+U+rVV10's least direct gap is forbidden or nearly so: its Kane energy 2|p|²/m is under 0.01 eV. The first transition at that point whose mean Kane energy is 1 eV or more lies 0.33 eV higher.", "Direct absorption that is under 1 per μm, but can still matter in a thick piece, begins at the least direct gap of 3.54 eV.", "Some polarisation reaches 1 per μm at 3.86 eV, and at 4.06 eV all of them do, a spread of 0.20 eV. The first polarisation lies at 23° from c and the last along b, 90° apart.", "Up to 11 eV, the mean ε₂, smoothed by 0.1 eV, has peaks of 6.4 at 5.1 eV, 8.4 at 6.1 eV and 4.4 at 8.6 eV."]}, "run_times": {"this_property": ["HSE06 single point with band energies (12 atoms, 24 k-points, bands at 7 k-points, spin-polarised): 37 s on 16 vCPUs (AMD EPYC).", "r²SCAN+U+rVV10 single point with independent-particle optics (12 atoms, 120 k-points, 60-point k-mesh for the optics, 128 bands, k·p interpolation between the k-points, spin-polarised): 63 s on 16 vCPUs (AMD EPYC).", "r²SCAN+U+rVV10 single point with independent-particle optics (12 atoms, 120 k-points, 1 k-point for the optics, 36 empty bands, spin-polarised): 33 s on 16 vCPUs (AMD EPYC).", "Together these used 35 vCPU-minutes."]}}